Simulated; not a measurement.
{"material": "amorphous Zn₆₀Sn₃₂Al₈ oxide", "nominal_atomic_percent": {"Al": 3.39, "O": 57.63, "Sn": 13.56, "Zn": 25.42}, "how_its_cells_were_made": "The learned potential PET-MAD-S 1.6 cooled 6 melts of about 98 atoms (starting temperature 3100 to 3600 K) at 69 to 80 K/ps, with its pressure corrected to DFT's, to 45% of their starting temperature, and then to 300 K in a few ps. VASP, in r²SCAN+rVV10 without spin, then relaxed each glass's atoms and volume at 0 K. Springs kept the hot anions from pairing. So fast a quench leaves more disorder than a real glass has, and the composition may really crystallise or unmix.", "cell": "Number 3 of 6. One cell's values scatter about the glass's.", "atoms_in_the_cell": {"Al": 4, "O": 57, "Sn": 13, "Zn": 25}, "structure": {"method": "A learned potential's quench, last relaxed in r²SCAN+rVV10 by our DFT code.", "cubic_cell_side_angstrom": 10.66, "positions_angstrom": {"Al": [[0.02, 6.18, 4.57], [5.66, 5.64, 6.5], [5.31, 5.06, 3.3], [3.85, 9.34, 2.35]], "O": [[8.83, 6.21, 3.88], [9.2, 8.26, 8.88], [6.67, 1.46, 5.05], [10.32, 4.4, 4.74], [1.47, 7.59, 8.4], [8.22, 0.61, 10.4], [5.79, 3.85, 9.86], [4.51, 9.62, 0.77], [10.28, 0.75, 1.68], [3.81, 7.62, 2.8], [1.08, 9.07, 0.64], [8.84, 10.3, 6.44], [9.28, 8.68, 2.52], [0.74, 6.64, 3.0], [7.05, 6.68, 6.87], [0.19, 10.03, 4.22], [1.41, 10.5, 6.64], [1.52, 5.76, 5.56], [6.15, 5.91, 1.95], [0.55, 2.03, 10.18], [4.97, 2.19, 2.55], [4.48, 6.64, 7.38], [5.64, 9.03, 6.22], [0.06, 2.42, 7.14], [7.29, 0.27, 2.38], [10.41, 10.57, 8.79], [3.65, 0.59, 5.59], [10.43, 5.16, 7.97], [6.23, 6.82, 9.52], [3.21, 2.02, 8.21], [5.24, 4.01, 7.01], [2.29, 10.16, 2.68], [4.15, 9.3, 8.5], [6.98, 8.38, 0.95], [8.55, 3.48, 9.82], [1.67, 2.24, 4.19], [2.29, 0.03, 9.7], [5.13, 5.99, 4.84], [3.37, 7.01, 0.09], [6.62, 4.03, 3.95], [8.6, 6.15, 0.88], [4.88, 9.79, 3.65], [1.26, 5.47, 0.65], [3.3, 3.9, 10.47], [5.49, 1.2, 10.38], [6.87, 8.03, 4.04], [3.69, 4.66, 2.8], [7.68, 2.93, 1.52], [10.41, 3.53, 1.72], [2.51, 2.0, 1.44], [7.4, 1.42, 7.85], [10.04, 7.5, 5.82], [3.03, 8.24, 5.61], [6.78, 9.54, 9.11], [8.2, 3.52, 6.39], [9.04, 1.72, 4.0], [2.54, 4.99, 8.02]], "Sn": [[9.36, 2.24, 0.53], [1.47, 0.44, 0.88], [1.96, 0.34, 4.61], [2.53, 6.74, 6.89], [4.07, 3.84, 8.67], [7.78, 7.24, 2.45], [9.17, 10.55, 3.13], [1.21, 1.25, 8.29], [6.84, 2.16, 3.18], [8.45, 10.43, 8.43], [5.79, 8.1, 8.03], [4.85, 8.0, 4.57], [6.5, 10.29, 0.53]], "Zn": [[6.9, 2.32, 9.46], [10.51, 9.39, 6.11], [1.54, 3.52, 0.55], [5.48, 0.08, 5.2], [6.46, 2.63, 6.55], [7.24, 4.61, 0.45], [7.99, 7.42, 10.09], [3.18, 2.84, 3.14], [8.08, 7.49, 5.44], [9.99, 6.91, 7.74], [4.52, 2.71, 0.75], [3.32, 9.78, 6.85], [2.02, 5.98, 9.68], [10.64, 2.92, 3.54], [3.08, 8.76, 10.1], [2.63, 6.15, 2.0], [0.31, 8.85, 9.53], [8.91, 1.63, 6.05], [0.62, 8.46, 2.45], [0.7, 4.19, 6.5], [4.15, 0.54, 9.19], [8.35, 4.5, 4.75], [10.29, 5.52, 1.6], [9.16, 3.78, 8.04], [5.21, 6.96, 0.53]]}}, "density": {"method": "The volume that VASP's r²SCAN+rVV10 gave after the learned potential's quench.", "known_error": "It was 4% from the measured density (root mean square) in 45 oxide glasses and dense films.", "g_per_cm3": 5.75}, "thermal_conductivity": {"method": "Calculated by the harmonic theory of Allen and Feldman, in r²SCAN+rVV10 without spin, by our plane-wave PAW DFT code. That relaxed the cell's atoms again at its volume, to 0.003 eV/Å, and found its force constants by perturbation theory, at 500 eV and Γ. They were interpolated to 4×4×4 wavevectors, with the long-ranged forces of the Born charges. A mode's diffusivity sums its couplings to the others by the heat flux, and we gave that sum's delta function a Gaussian's standard deviation of 1.1 meV, which is four spacings of the lower half of the modes. The modes have Bose–Einstein statistics, and the structure is frozen at every temperature. Anharmonicity, the long free paths of sound waves, any electrons' heat and a film's interfaces are left out.", "known_error": "It usually reads low, and it failed its check on films. For about 55 bulk oxide glasses at room temperature, it gave a median 0.8 of the measured value, and 0.65 to 1.1 for eight in ten. About a quarter of those were measured as diffusivities, which we multiplied by our own heat capacities. For 19 oxide and nitride films the median was 0.8 too, but that range was 0.5 to 1.6, and it predicted the changes between one laboratory's films no better than assuming none. In–Zn and In–Ga–Zn oxides read 0.45 to 0.75, and no oxide of Hf or Zr could be checked. Other temperatures are nearly unchecked, and the cold values can be much lower still, as Si₃N₄'s was at 100 K.", "at_300_k_w_per_m_k": 0.794, "along_x_y_and_z_at_300_k_w_per_m_k": [0.824, 0.775, 0.782], "by_temperature_w_per_m_k": {"100 K": 0.453, "150 K": 0.592, "200 K": 0.685, "250 K": 0.749, "300 K": 0.794, "400 K": 0.848, "500 K": 0.878, "600 K": 0.895}}, "dielectric_response": {"method": "Perturbation theory in r²SCAN+rVV10 by our DFT code, on a shifted 2×2×2 mesh, with the ions' part from the harmonic modes at Γ. One soft mode can dominate that part in a cell.", "known_error": "These weren't themselves checked against measurements. In 356 oxide cells both constants were a median 2% above those of a method in VASP, whose static constant erred by about 25% against measured oxides. That one was 1.6 to 1.8 times too high for five of nine films with much La or Zr, and only 0.4 to 0.6 of the four highest measured constants, those of Nb₂O₅, SrTa₂O₆, LaLuO₃ and a bismuth borate.", "electronic_dielectric_constant": 4.1, "static_dielectric_constant": 13.4, "mean_born_charges_e": {"Al": 2.81, "O": -2.03, "Sn": 3.95, "Zn": 2.13}}, "run_times": ["r²SCAN+rVV10 relaxation, perturbation theory with a field and Allen–Feldman sums in our DFT code (99 atoms): 600 s on 16 vCPUs (AMD EPYC)."]}